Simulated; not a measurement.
{"title": "The residual resistivity of Ti3Al (D019) with vacancies on sites of Al, 6.2 for each 100 of all its sites, which is 25% of its Al sites", "composition, at.%": {"Ti": 80.0, "Al": 20.0}, "the perfect crystal": "Ti3Al (D019), P6_3/mmc (194)", "series": ["The residual resistivity of Ti3Al (D019) with vacancies on sites of Al", "The residual resistivity of Ti3Al (D019) with defects, about 6 for each 100 of all the crystal's sites", "The residual resistivity of aluminides with vacancies on sites of Al, about 6 for each 100 of all the crystal's sites"], "method": "The Kubo–Greenwood formula, summed by our own script on the levels and velocities of plane-wave PAW DFT in VASP 6.6.1, in r²SCAN, PBEsol and LDA, all on structures that PBEsol relaxed at 400 eV on 2×2×2 k-points. Each method has one self-consistent run on each cell, on 8 other inequivalent k-points, at 400 eV, with a Gaussian smearing of 0.1 eV and the PBE PAW datasets Al and Ti_pv. The runs have no spin, and no moments were tried. The perfect crystal was run without spin, though r²SCAN gives it moments in some of our other runs. A periodic cell conducts perfectly by itself, so each one's conductivity, as a mean over directions, was summed with an added scattering rate η of 0.1 to 0.5 eV (a Lorentzian's half width), and fitted to 1/(ρ + aη) + cη. The result is the cells' mean ρ, and the extrapolation is our own. The atoms are at rest, so it leaves out phonons, as well as grain boundaries, surfaces, spin–orbit coupling and localisation beyond the cell.", "structures found by": "Three supercells of different shapes each had 144 Ti and 48 Al sites. In each, 12 random Al atoms were taken out. Each cell was shaken and relaxed on the learned potential PET-MAD, and PBEsol then relaxed its atoms and its cell. The disorder is frozen in, and wasn't annealed. We didn't calculate whether the crystal would hold so much, or would hold it in this form, so a real film may instead have other defects, clusters or a second phase.", "our tests": "We compared about 680 of our results with about 3 defects for each 100 sites, in PBEsol, with the dilute limit by another method and program, which they needn't match exactly. In hosts with ample carriers, about 530 defects with no spin gave a median of 0.99 times that limit, with four fifths between 0.78 and 1.22 times, and all between 0.3 and 2.5. Another 70 weak scatterers, whose limit is under 5 µΩ·cm, gave 0.8 to 2.3 times, and 34 that were run with spin 0.2 to 1.9. In semimetals and other hosts with few carriers, 46 gave 0.1 to 3.3 times. That leaves out the cases that we call unresolved and ten whose guests lay in another place, and no larger amount was compared. The functionals share these errors, so their spread is no bound on them.", "lab check": "This method narrowly passed its lab check on crystals. r²SCAN (or PBEsol, for three with moments) was off by a factor of 1.32 on average, where our limit for passing is 1.35, against the measured residual resistivities of 21 crystals with 2 to 26% of vacancies or solutes. It gave 0.6 to 1.3 times the measured value, but 3.5 times for one nitride whose perfect crystal is unstable. It put in the right order all ten pairs that differ only in amount, and whose measured values differ by over 20%. None had interstitials or exchanged atoms, and none was of NiAl, TiN, Ru, Mo, Rh or Ir.", "doubts": ["These cells have no spin, though r²SCAN gives their host or guest moments in some of our other runs. So r²SCAN's value may not be for its own lowest state.", "Some of these results are doubtful; see the notes after them."], "results": {"r²SCAN": {"the residual resistivity, in µΩ·cm": 165, "the same from each cell alone, µΩ·cm": [182, 198, 115], "the same from η of 0.2 to 0.6 eV, µΩ·cm": 168, "the same for the perfect crystal, which should give zero, µΩ·cm": 59.3, "states at the Fermi level, per eV and atom": 1.0, "the perfect crystal's states there": 0.5}, "PBEsol": {"the residual resistivity, in µΩ·cm": 153, "the same from each cell alone, µΩ·cm": [165, 181, 113], "the same from η of 0.2 to 0.6 eV, µΩ·cm": 156, "the same for the perfect crystal, which should give zero, µΩ·cm": 73.4, "states at the Fermi level, per eV and atom": 1.2, "the perfect crystal's states there": 0.56}, "LDA": {"the residual resistivity, in µΩ·cm": 150, "the same from each cell alone, µΩ·cm": [160, 177, 111], "the same from η of 0.2 to 0.6 eV, µΩ·cm": 153, "the same for the perfect crystal, which should give zero, µΩ·cm": 75.4, "states at the Fermi level, per eV and atom": 1.2, "the perfect crystal's states there": 0.56}}, "the methods' range, as % of their mean": 10, "the resistivity over the number of defects for each 100 of all the sites, µΩ·cm": {"r²SCAN": 26, "PBEsol": 24, "LDA": 24}, "the relaxed cells, in PBEsol": {"density, g/cm³": 4.36, "the perfect crystal's density, g/cm³": 4.38, "swelling over the perfect crystal with as many sites, % by volume (unsure by 0.5 points or more)": -3.5, "the largest principal strain of any cell against the perfect crystal, at equal volumes, % (unsure by up to 2 points)": 9.5, "rms move of the atoms from their sites, Å": 0.54, "shortest and typical distance from an atom of the first element to the nearest of the second, Å": {"Al–Al": [3.27, 3.93], "Al–Ti": [2.6, 2.76], "Ti–Ti": [2.38, 2.75]}}, "the first cell": {"vectors, Å": [[6.082, 9.592, 9.027], [5.52, -9.491, 9.272], [11.357, 0.446, -8.995]], "atoms, Å": [["Al", 14.26, -0.98, -0.97], ["Al", 5.7, -3.15, 5.72], ["Al", 16.92, -5.85, 3.66], ["Al", 2.88, 1.58, 1.1], ["Al", 8.65, -1.46, 3.44], ["Al", 11.39, -2.74, 1.34], ["Al", 8.68, -1.53, 8.04], ["Al", 8.71, -1.65, 12.56], ["Al", 11.25, -6.19, 8.15], ["Al", 8.58, 1.92, -3.33], ["Al", 5.82, 3.26, 3.47], ["Al", 8.57, 1.91, 1.24], ["Al", 8.62, 1.64, 5.73], ["Al", 17.4, 3.65, 3.44], ["Al", 8.88, 1.55, 10.19], ["Al", 20.08, -1.25, 8.25], ["Al", 6.01, 6.21, 5.64], ["Al", 14.26, -0.83, 3.58], ["Al", 14.1, -0.73, 8.15], ["Al", 16.93, -2.53, 5.92], ["Al", 11.27, 3.72, -1.05], ["Al", 14.21, 2.07, -3.26], ["Al", 14.39, 1.83, 10.19], ["Al", 5.63, -6.43, 8.02], ["Al", 8.51, -8.09, 5.83], ["Al", 11.43, 6.76, 1.28], ["Al", 8.98, 7.83, 7.94], ["Al", 2.92, -1.66, 3.42], ["Al", 5.7, -3.18, 1.19], ["Al", 17.51, 3.59, 8.04], ["Al", 20.27, 1.99, 5.8], ["Al", 11.4, -6.14, 3.6], ["Al", 14.09, -7.66, 1.37], ["Al", 17.37, 6.63, 1.2], ["Al", 8.61, -1.35, -1.09], ["Al", 11.38, -2.8, -3.26], ["Ti", 5.77, -1.42, 8.23], ["Ti", 12.76, -0.36, -3.31], ["Ti", 4.23, -0.76, 5.78], ["Ti", 15.76, -3.43, -0.96], ["Ti", 7.13, -3.94, 7.88], ["Ti", 14.22, -2.75, -3.24], ["Ti", 2.95, 3.27, 3.38], ["Ti", 15.43, -5.19, 1.36], ["Ti", 6.8, -5.52, 10.34], ["Ti", 12.9, 1.28, -5.57], ["Ti", 4.3, 0.8, 3.42], ["Ti", 16.93, -7.56, 1.35], ["Ti", 11.63, -1.33, 3.86], ["Ti", 7.1, -0.69, 1.19], ["Ti", 9.88, -0.48, 1.22], ["Ti", 10.23, -3.68, 3.72], ["Ti", 13.03, -3.53, 3.35], ["Ti", 8.48, -3.06, 1.12], ["Ti", 11.59, -1.54, 7.56], ["Ti", 7.17, -0.81, 5.78], ["Ti", 9.9, -0.71, 5.7], ["Ti", 10.04, -3.84, 7.95], ["Ti", 12.68, -3.62, 8.5], ["Ti", 8.56, -3.12, 5.73], ["Ti", 11.83, -1.38, 12.51], ["Ti", 7.56, -0.76, 10.3], ["Ti", 10.59, -2.18, 10.22], ["Ti", 10.11, -3.83, 12.61], ["Ti", 7.43, 5.68, 3.25], ["Ti", 8.08, -3.27, 10.31], ["Ti", 8.49, 3.53, -1.11], ["Ti", 9.7, -5.62, 5.79], ["Ti", 12.26, -4.76, 5.92], ["Ti", 7.26, 1.01, -1.03], ["Ti", 10.04, 1.17, -1.05], ["Ti", 11.39, -7.65, 5.9], ["Ti", 8.69, 3.44, 3.68], ["Ti", 9.81, -5.33, 10.36], ["Ti", 6.98, 4.08, 1.19], ["Ti", 7.37, 0.94, 3.46], ["Ti", 10.4, 1.21, 3.66], ["Ti", 5.68, 1.7, 1.16], ["Ti", 8.99, 3.24, 7.96], ["Ti", 4.32, 3.9, 5.65], ["Ti", 6.96, 3.69, 6.13], ["Ti", 7.32, 1.03, 8.0], ["Ti", 10.19, 0.78, 7.87], ["Ti", 5.72, 1.5, 5.55], ["Ti", 8.95, 3.2, 12.41], ["Ti", 15.4, 3.65, 1.41], ["Ti", 6.95, 3.62, 9.82], ["Ti", 18.87, 1.28, 3.58], ["Ti", 10.17, 0.64, 12.42], ["Ti", 17.28, 1.68, 1.56], ["Ti", 6.05, 7.85, 7.91], ["Ti", 18.71, -0.43, 5.87], ["Ti", 10.11, -0.92, 14.86], ["Ti", 16.1, 5.74, -1.03], ["Ti", 7.46, 5.59, 7.95], ["Ti", 19.93, -2.85, 6.01], ["Ti", 17.07, -0.81, 3.43], ["Ti", 12.67, -0.35, 1.36], ["Ti", 15.28, 0.27, 1.29], ["Ti", 15.73, -3.31, 3.6], ["Ti", 18.41, -3.41, 3.75], ["Ti", 14.41, -2.46, 1.3], ["Ti", 17.09, -0.81, 8.15], ["Ti", 12.64, 0.47, 5.87], ["Ti", 15.51, -0.25, 5.85], ["Ti", 15.46, -3.19, 8.19], ["Ti", 12.72, 6.14, -1.04], ["Ti", 13.84, -2.48, 5.85], ["Ti", 14.08, 3.96, -1.11], ["Ti", 15.41, -4.94, 5.91], ["Ti", 12.66, 4.45, -3.35], ["Ti", 13.1, 1.51, -0.76], ["Ti", 16.0, 2.05, -1.02], ["Ti", 11.37, 2.03, -3.26], ["Ti", 13.98, 4.64, 3.68], ["Ti", 9.63, 4.66, 1.22], ["Ti", 12.66, 4.41, 1.22], ["Ti", 13.06, 1.88, 3.16], ["Ti", 15.49, 1.72, 3.86], ["Ti", 11.24, 2.17, 1.27], ["Ti", 14.86, 3.76, 8.29], ["Ti", 11.83, 6.01, 5.5], ["Ti", 13.67, 2.97, 5.8], ["Ti", 12.38, 2.48, 8.14], ["Ti", 15.51, 1.56, 7.67], ["Ti", 10.87, 3.25, 5.85], ["Ti", 8.63, -6.45, 3.53], ["Ti", 10.46, 3.77, 10.09], ["Ti", 13.12, 4.12, 10.32], ["Ti", 13.68, 0.46, 12.5], ["Ti", 16.35, 0.81, 12.8], ["Ti", 11.82, 2.79, 12.21], ["Ti", 8.46, -6.35, 8.12], ["Ti", 4.29, -5.63, 5.72], ["Ti", 6.97, -5.73, 5.68], ["Ti", 7.1, -8.81, 8.07], ["Ti", 4.42, 0.74, -1.17], ["Ti", 11.75, 1.37, 14.65], ["Ti", 13.14, 7.39, 3.43], ["Ti", 12.09, 0.2, 10.07], ["Ti", 15.63, -0.46, 10.51], ["Ti", 9.71, 7.25, 3.45], ["Ti", 11.21, 4.42, 3.38], ["Ti", 13.66, -2.2, 10.46], ["Ti", 5.83, -1.71, -1.16], ["Ti", 13.27, -1.06, 14.82], ["Ti", 10.42, 8.45, 5.71], ["Ti", 10.48, 5.48, 7.91], ["Ti", 13.09, 5.36, 7.83], ["Ti", 9.02, 5.8, 5.65], ["Ti", 5.78, -1.52, 3.47], ["Ti", 1.4, -0.94, 1.13], ["Ti", 4.23, -0.87, 1.13], ["Ti", 4.45, -4.11, 3.42], ["Ti", 7.28, -3.94, 3.49], ["Ti", 8.88, 6.15, 10.21], ["Ti", 14.21, -5.99, -0.97], ["Ti", 16.03, 4.3, 5.75], ["Ti", 18.79, 4.35, 5.72], ["Ti", 18.88, 1.23, 8.09], ["Ti", 21.62, 1.15, 8.14], ["Ti", 17.43, 1.93, 5.76], ["Ti", 14.12, -5.98, 3.71], ["Ti", 10.05, -5.16, 1.42], ["Ti", 12.73, -5.29, 1.31], ["Ti", 12.9, -8.49, 3.63], ["Ti", 10.07, 1.22, -5.59], ["Ti", 17.2, 1.91, 10.24], ["Ti", 11.48, -1.25, -5.61], ["Ti", 18.51, -0.48, 10.43], ["Ti", 15.7, 8.86, 1.44], ["Ti", 16.08, 6.07, 3.49], ["Ti", 18.88, 6.0, 3.51], ["Ti", 14.47, 6.37, 1.2], ["Ti", 11.46, -1.12, -1.01], ["Ti", 6.98, -0.59, -3.36], ["Ti", 9.71, -0.64, -3.57], ["Ti", 10.21, -3.58, -0.96], ["Ti", 12.92, -3.49, -0.88], ["Ti", 14.55, 6.51, 5.76]]}, "notes_on_the_results": {"doubts": ["In r²SCAN the cells differ so much that the value is over 15% unsure.", "The perfect crystal should give zero, but gives 59 µΩ·cm in r²SCAN, 73 µΩ·cm in PBEsol and 75 µΩ·cm in LDA, as the fit can take low transitions between a crystal's own bands for scattering. So the method may not resolve this value, which could be much too high.", "The perfect crystal has few or slow carriers, which so few k-points sample poorly, so with few or weak defects the value may be off severalfold.", "In the relaxation up to 58% of a cell's atoms on sites moved by over 0.6 Å, so the lattice has partly rebuilt itself, and the name says only how it began.", "A cell changed its shape by 9%, which a film's surroundings might not allow.", "A relaxation stopped early, with forces of up to 0.19 eV/Å and pressures of up to 0.1 GPa."]}, "run_times": ["relaxations with the learned potential PET-MAD, and not DFT, 4 runs (180 to 192 atoms): 25 to 141 s each on 4 vCPUs (AMD EPYC).", "PBEsol relaxation, in VASP, 9 runs (180 to 192 atoms): 507 to 11,196 s each on 32 vCPUs (AMD EPYC, Intel Xeon).", "r²SCAN single point with optical matrix elements, in VASP, 6 runs (180 to 192 atoms): 2,244 to 6,466 s each on 32 vCPUs (AMD EPYC).", "PBEsol single point with optical matrix elements, in VASP, 6 runs (180 to 192 atoms): 1,507 to 4,537 s each on 32 vCPUs (AMD EPYC, Intel Xeon).", "LDA single point with optical matrix elements, in VASP, 6 runs (180 to 192 atoms): 1,901 to 4,028 s each on 32 vCPUs (AMD EPYC, Intel Xeon)."]}